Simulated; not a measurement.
{"formula": "BaZr4(PO4)6", "space_group": "R-3", "property": "point defect", "of": {"defect": "La on Ba's site"}, "method": {"name": "r²SCAN supercell at one k-point, searched from several starting structures in PBEsol, corrected for its size, and set against HSE06's band edges", "program": "VASP 6.6.1, with our DFT code for the band edges and the permittivity, and pydefect 0.10.1 for the correction"}, "notes": ["Charges from +1 to −1 were calculated, in a supercell of 105 atoms whose images lie 9.5 Å apart. There, at one mean-value k-point, away from Γ, VASP relaxed twelve defect structures with PBEsol, and then, with r²SCAN, the best at each charge that the defect held. A relaxation stops, often at its first step in the second functional, once it is predicted to gain under 4 meV more in the first or 8 meV in the second, and that gain is counted. One that runs out of steps may have up to 50 meV left. The size correction (after Kumagai and Oba) uses a static permittivity of 9.3 to 12.1 by axis.", "Each charge's spin was chosen at a k-point that splits degenerate levels, and in PBEsol unless another came close there, so a higher one may be the true one. Only the nearest neighbours are listed, so longer bonds may be left out.", "The remaining notes are on the crystal's structure and ground state.", "The gap in r²SCAN is typically 20 to 30% too narrow, by our tests."], "caution": "Some of these results are doubtful; see the notes after them.", "structure": {"cell": {"a": 8.673, "c": 24.121}, "sites": [["Ba", "3a", 0, 0, 0], ["Zr", "6c", 0, 0, 0.1509], ["Zr", "6c", 0, 0, 0.3522], ["P", "18f", 0.0049, 0.2885, 0.7483], ["O", "18f", -0.0201, 0.1818, 0.8013], ["O", "18f", -0.0047, 0.8129, 0.9073], ["O", "18f", 0.0733, 0.223, 0.7002], ["O", "18f", 0.0573, 0.2194, 0.3989]], "relaxed_in": "r²SCAN", "starting_structure": "a measured one from the Crystallography Open Database"}, "values": {"stable_charges": null, "transition_levels": null}, "ground_state": {"method": "r²SCAN", "program": "our DFT code", "energy_above_hull_meV_per_atom": 0, "magnetic_order": "none"}, "notes_on_the_results": {"notes": ["The band edges are HSE06's, by our DFT code, 6.4 eV apart. Aligned by the mean electrostatic potential, HSE06's valence-band top lies 0.82 eV below r²SCAN's, and its conduction-band bottom 0.37 eV above r²SCAN's, whose gap is 5.24 eV with the supercell's settings. Unless it is said below, a deep level stays put while those edges move, so its depth changes by that edge's shift.", "The defect's levels aren't settled, since at a charge of −1 a run didn't finish or didn't settle.", "The study goes on without counting those runs of the defect, so none of the numbers below is settled. As the Fermi level rises through the gap, the defect's charge goes from +1 to 0, then −1. (+1/0) lies 5.39 eV above the valence-band top and 1.04 eV below the conduction-band bottom. (0/−1) lies 5.88 eV above the valence-band top and 0.55 eV below the conduction-band bottom. A missing state could only deepen the donor level.", "At a charge of +1, it has 8 O at 2.49 to 2.96 Å, where Ba had 6 O at 2.75 Å, and lies 0.4 Å off the site. At a charge of 0, with one unpaired electron and 91% of the atoms' spin on one Zr and one La, it has 6 O at 2.49 to 2.73 Å, where Ba had 6 O at 2.75 Å. At a charge of −1, with two unpaired electrons and 90% of the atoms' spin on two Zr and one La, it has 6 O at 2.56 to 2.62 Å, where Ba had 6 O at 2.75 Å.", "Formation energy, not settled: 0.11 eV with the Fermi level in mid-gap (−3.10 eV at the valence-band top and 1.74 eV at the conduction-band bottom), under the conditions of growth that favour the defect most, with chemical potentials, counted from the elements at 0 K, of −6.16 eV for La and −5.46 eV for Ba, in equilibrium with elemental P, solid ZrP₂O₇ (structure by analogy), solid Zr₂O(PO₄)₂ from the Materials Project and solid LaPO₄ from the Materials Project. Where the energy is below zero, the defect would form until it had moved the Fermi level.", "At a charge of 0 the defect can capture a hole from the valence-band top, which frees 5.39 eV. Its luminescence isn't settled, since its levels aren't, so these numbers are only for information. The atoms then move, by 6.0 amu^½ Å in mass-weighted distance, and give 1.18 eV to phonons, so the emission peaks at 4.21 eV. Of that relaxation, 0.41 eV is the correction for the cell's size, mostly for the ions' polarisation beyond it. The motion and its forces are only those within the cell. By the forces that set off that motion, the phonons' mean energy is 84 meV, and so the Huang–Rhys factor is 14. That makes the band 0.74 eV wide at half its height in the cold, and 0.77 eV at 300 K. The two states' parabolas cross 3.8 eV up, which is the classical barrier to capture without light. Any error in HSE06's gap passes into these energies.", "At a charge of −1 at least one starting structure didn't settle, or rearranged the whole cell, and is left out. Where La has a partly filled d or f shell, its levels are less sure, since r²SCAN misplaces such a shell."], "on_the_method": {"known_error": "Twenty donors' levels were 0.15 eV from measured ones on average, but the seven deeper than 0.1 eV were 0.4 off and the worst 1.4; formation energies were 0.5 eV off for Schottky and Frenkel pairs, nearly all in halides, and a like calculation of neutral oxygen vacancies was 0.8 eV off."}}, "run_times": {"this_property": ["Our DFT code, r²SCAN single point (35 atoms, 25 k-points): 15 s on 4 vCPUs (AMD EPYC).", "Our DFT code, HSE06 single point with band energies (35 atoms, 16 k-points, bands at 2 k-points): 2.0 min on 16 vCPUs (AMD EPYC).", "Our DFT code, r²SCAN single point with band energies (35 atoms, 50 k-points, bands at 4 k-points): 12 s on 16 vCPUs (AMD EPYC).", "Our DFT code, r²SCAN DFPT Γ-point phonons, permittivity and Born charges with their ground state (35 atoms, 25 k-points, further k-points of its own for the field's response): 83 s on 16 vCPUs (AMD EPYC).", "pydefect, finite-size charge corrections, 11 runs: 2 to 5 s each on 4 vCPUs (Intel Xeon), summing to 32 s.", "Its runs, timed or not, include those on the perfect crystal, and any on an element, but not those behind its hull of competing phases."]}}